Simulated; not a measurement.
{"formula": "YbRh6As4", "space_group": "P-6m2", "property": "orbital make-up of the electronic states", "method": {"name": "r²SCAN, with Löwdin's projections of the states", "program": "our DFT code", "known_error": "In our tests on 61 crystals, our DFT code and VASP agreed within 0.05 eV on a centre and 1 point on a share nine times in ten, but another choice of orbitals often changes a share by 10 to 60% of itself, and typically moves a centre by 0.1 eV, or by 0.3 for an early metal's d and 0.7 for a metal's p."}, "notes": ["Our DFT code projects the states on free atoms' orbitals, made orthogonal by Löwdin's method, and our own script averages over energy, so counts and shares are approximate.", "A shell's centre is the mean energy of the middle 80% of its filled states, over all its element's atoms, and its marks are the means around their 10% and 90% points. Its count includes its share of the bonds, so a formally empty shell has one too.", "Energies are from the Fermi level, and states are counted down to −12 eV, or −17 for Yb 5d, As 4s and As 4p. A shell may have gaps between its marks, so its centre is a mean and needn't be a level. Weight in a distant band can pull a mark far out, and the centre too.", "Densities of states are of both spins, and are converged to about 5%, except beside narrow peaks and in dips. Those at the Fermi level are averaged over about 0.1 eV, so beside a steep edge they take in its tail.", "The rest of the states lies in shells that aren't named, such as most elements' outer s, or in no orbital, as between the atoms. Most metals' empty p shells aren't projected on, so their neighbours' counts and shares take in part of that weight.", "The d shell of Yb is wide enough to take in part of the neighbours' states, so its weight in the filled states and at the Fermi level can be too high.", "These states are calculated without spin–orbit coupling, which would split Yb 4f.", "The remaining notes are on the crystal's structure and ground state.", "r²SCAN binds trivalent Yb too weakly, by about 0.6 eV for each Yb atom beyond its usual error, and divalent YbCl₂ by 0.4, in our tests against measurement. It also puts Yb's filled 4f levels too high, which narrows the gap of a compound of divalent Yb or closes it."], "caution": "The crystal's structure or ground state is in some doubt; see the notes after the results.", "values": {"filled_shells": {"Yb 5d": {"electrons_per_atom": 2.0, "centre_eV": null, "lower_mark_eV": null, "upper_mark_eV": -1.1}, "Yb 4f": {"electrons_per_atom": 13.7, "centre_eV": -0.31, "lower_mark_eV": -0.4, "upper_mark_eV": -0.2}, "Rh 4d": {"electrons_per_atom": 8.2, "centre_eV": -2.94, "lower_mark_eV": -5.5, "upper_mark_eV": -1.1}, "As 4s": {"electrons_per_atom": 1.5, "centre_eV": -12.53, "lower_mark_eV": -13.5, "upper_mark_eV": -7.4}, "As 4p": {"electrons_per_atom": 3.3, "centre_eV": -5.09, "lower_mark_eV": -6.9, "upper_mark_eV": -1.9}}, "states_at_the_fermi_level_per_eV_per_atom": 0.74, "mean_states_per_eV_per_atom_in_ranges_from_the_fermi_level": {"−1.5 to 0 eV": 1.36, "−0.3 to 0 eV": 2.26, "0 to 0.3 eV": 0.51, "0 to 1.5 eV": 0.48}, "shares_at_the_fermi_level_percent": {"Yb 4f": 44, "Rh 4d": 39, "As 4p": 11, "Yb 5d": 2, "As 4s": 1, "the rest": 2}, "states_at_the_fermi_level_per_eV_per_atom_of_its_element": {"Yb 5d": 0.2, "Yb 4f": 3.61, "Rh 4d": 0.52, "As 4s": 0.026, "As 4p": 0.23}}, "structure": {"cell": {"a": 7.221, "c": 3.773}, "sites": [["Yb", "1a", 0, 0, 0], ["Rh", "3j", 0.5344, 0.4656, 0], ["Rh", "3k", 0.1992, 0.8008, 0.5], ["As", "1c", "1/3", "2/3", 0], ["As", "3k", 0.8122, 0.1878, 0.5]], "relaxed_in": "r²SCAN", "starting_structure": "a measured one from the Crystallography Open Database"}, "ground_state": {"method": "r²SCAN", "program": "our DFT code", "energy_above_hull_meV_per_atom": 0, "magnetic_order": "ferromagnetic", "kind_of_order_is_decided_in_this_method": false}, "notes_on_the_results": {"notes": ["Part of Yb 5d lies far down, among the s bands, which pull its lower mark down to −12.6 eV, and can pull its centre too, which comes out at −4.82 eV, so neither is given as a value.", "Within 1.5 eV of the Fermi level the density of states, per eV and atom and averaged over about 0.1 eV, is highest (4.57) at −0.30 eV. It stays above half of that from −0.47 to −0.18 eV. Within 1.5 eV of the Fermi level it is lowest (0.30) at +0.80 eV.", "The remaining notes are on the crystal's structure and ground state.", "The magnetic order is undecided, since the lowest states are too close to rank with confidence. DFT often gives a metal weak moments that the real one lacks, so this one's may not be real.", "Spin–orbit coupling takes the ground state's density of states at the Fermi level from 0.74 to 1.11 per eV per atom. So large a change may come from a sharp peak, and is then unreliable."]}, "run_times": {"this_property": ["Our DFT code, r²SCAN single point with density of states (11 atoms, 360 k-points, 2,057-point k-mesh for the density of states, spin-polarised): 2.2 min on 16 vCPUs (AMD EPYC)."]}}